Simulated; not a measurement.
{"formula": "Ba3Fe3NbSi2O14", "space_group": "P321", "property": "lattice thermal conductivity", "of": {"temperature_K": 300}, "method": {"name": "the phonons' Boltzmann equation with three-phonon, four-phonon and isotope scattering but none by spins, and wave-like tunnelling between branches, on forces from r²SCAN+U", "program": "The DFT code, phono3py 4.13 and FourPhonon 1.3, with our own scripts for the force constants", "known_error": "In our test of r²SCAN near 300 K on 44 crystals that are bonded in three dimensions, it lay typically 13% above single crystals' measured values and 50% above polycrystals', and one in ten was off by a factor of 2. None of those was a metal or a magnet, or held hydrogen."}, "notes": ["The crystal is taken as perfectly ordered, and any mixing of its elements on one kind of site, as in a solid solution, would usually lower the conductivity, and greatly if their masses differ widely.", "The conductivity is a mean over directions, for the perfect lattice as it is at 0 K, whether or not that survives to this temperature.", "The force constants were fitted to the forces in 62 randomly displaced supercells, with Born charges found by perturbation theory with PBEsol+U, on the crystal as relaxed in that, with a U of 3.5 eV on Fe.", "The strongest bonds set the cubic forces' share, which says little of a loosely held atom.", "The carriers' medians are weighted by the heat that each mode carries, and that of the free path needn't be the product of the other two. These medians follow whichever modes still carry the heat, so more scattering can raise them.", "Branches are counted from the lowest at each wavevector.", "The phonons' mesh has 225 wavevectors, and a listed mode's share of the heat is that of all its equivalent wavevectors together. The modes nearest Γ also stand for the longer waves that the mesh misses, so their shares, and those of the lowest frequencies, depend on the mesh.", "Tunnelling between branches is in the conductivity, and is left out of the shares of the heat and of the medians.", "The grains' walls are taken to scatter every phonon. The values by axis within one grain have the bulk crystal's tunnelling.", "An element's sites are numbered in the order in which the structure lists them.", "The heat capacity and the diffusivity too are the vibrations' alone.", "Wavevectors q are in the reciprocal axes of the conventional cell.", "The remaining notes are on the crystal's structure and ground state.", "In our tests on oxides, the gap in r²SCAN with a U missed measured ones by 0.5 eV on average, and was about as often too wide as too narrow.", "r²SCAN+U can choose the wrong magnetic order, or give one to a crystal that really has none."], "caution": "The crystal's structure or ground state is in some doubt; see the notes after the results.", "structure": {"cell": {"a": 8.577, "c": 5.249}, "sites": [["Ba", "3e", 0.4317, 0, 0], ["Fe", "3f", 0.7478, 0, 0.5], ["Nb", "1a", 0, 0, 0], ["Si", "2d", "1/3", "2/3", 0.5234], ["O", "2d", "1/3", "2/3", 0.2191], ["O", "6g", 0.1006, 0.2158, 0.224], ["O", "6g", 0.1769, 0.7016, 0.6476]], "relaxed_in": "r²SCAN+U (U = 2.5 eV on Fe)", "starting_structure": "a calculated one from the Materials Project"}, "values": {"conductivity_W_per_m_K": 2.0, "conductivity_by_axis_W_per_m_K": {"a": 1.7, "b": 1.7, "c": 2.7}, "isotopically_pure_conductivity_W_per_m_K": 2.1, "conductivity_in_100_nm_grains_W_per_m_K": 1.7, "conductivity_by_axis_within_one_100_nm_grain_W_per_m_K": {"a": 1.4, "b": 1.4, "c": 2.2}, "frequency_below_which_heat_is_carried_in_100_nm_grains_cm-1": {"50%": 52, "90%": 240}, "percent_of_heat_by_the_lowest_three_branches_in_100_nm_grains": 67, "lattice_thermal_diffusivity_mm2_per_s": 0.96, "isochoric_heat_capacity_MJ_per_m3_K": 2.13, "heat_carriers": {"median_free_path_nm": 24, "median_speed_km_per_s": 2.5, "median_lifetime_ps": 7.7, "percent_of_heat_capacity_that_carries_half_the_heat": 0.55}, "frequency_below_which_heat_is_carried_cm-1": {"50%": 45, "90%": 211}, "percent_of_heat_by_frequency_cm-1": {"0 to 50": 57, "50 to 100": 23, "100 to 150": 6, "150 to 200": 3, "200 to 250": 3, "250 to 300": 2, "300 to 350": 1, "over 350": 5}, "percent_of_heat_by_branch": {"1": 24, "2": 30, "3": 21, "4": 2, "5": 1, "6": 1, "7 to 69": 21}, "modes_that_carry_the_most_heat": [{"branch": 2, "at": "q = (1/5, 0, 0)", "equivalent_wavevectors": 6, "frequency_cm-1": 28, "speed_km_per_s": 3.0, "lifetime_ps": 20, "percent_of_heat": 7.2}, {"branch": 3, "at": "q = (1/5, 0, 0)", "equivalent_wavevectors": 6, "frequency_cm-1": 44, "speed_km_per_s": 4.4, "lifetime_ps": 8.1, "percent_of_heat": 6.5}, {"branch": 1, "at": "q = (1/5, 0, 0)", "equivalent_wavevectors": 6, "frequency_cm-1": 23, "speed_km_per_s": 2.6, "lifetime_ps": 22, "percent_of_heat": 5.7}, {"branch": 3, "at": "q = (0, 0, 1/9)", "equivalent_wavevectors": 2, "frequency_cm-1": 41, "speed_km_per_s": 5.4, "lifetime_ps": 17, "percent_of_heat": 5.3}, {"branch": 1, "at": "q = (0, 1/5, 1/9)", "equivalent_wavevectors": 6, "frequency_cm-1": 31, "speed_km_per_s": 2.7, "lifetime_ps": 18, "percent_of_heat": 4.2}, {"branch": 2, "at": "q = (1/5, 0, 1/9)", "equivalent_wavevectors": 6, "frequency_cm-1": 30, "speed_km_per_s": 2.5, "lifetime_ps": 18, "percent_of_heat": 3.5}, {"branch": 3, "at": "q = (0, 1/5, 1/9)", "equivalent_wavevectors": 6, "frequency_cm-1": 58, "speed_km_per_s": 4.2, "lifetime_ps": 6.0, "percent_of_heat": 3.5}, {"branch": 3, "at": "q = (1/5, 0, 1/9)", "equivalent_wavevectors": 6, "frequency_cm-1": 62, "speed_km_per_s": 4.2, "lifetime_ps": 5.6, "percent_of_heat": 3.1}], "heat_capacity_weighted_anharmonic_linewidth_percent_of_frequency": 3.2, "cubic_forces_at_classical_thermal_displacements_percent_of_harmonic": 16, "four_phonon_percent_of_heat_carrying_phonons_scattering": 8, "tunnelling_percent_of_conductivity": 23}, "ground_state": {"method": "r²SCAN+U", "program": "dft", "energy_above_hull_meV_per_atom": 3, "magnetic_order": "ferrimagnetic", "kind_of_order_is_decided_in_this_method": false}, "notes_on_the_results": {"notes": ["The forces are those of the ferrimagnetic state that was calculated, at 0 K. Its spins then have less symmetry than the crystal, so the fit averages the force constants over their domains, and misses the harmonic forces by 0.4%. Heat that the spins carry is left out, and so is their scattering of phonons. That scattering would lower the lattice's part, above all where the spins are disordered. In our test at 300 K, MnF₂, MnO and MnTe, and NiO and Fe₂O₃ with a U, came out at 0.7 to 1.4 times their measured conductivities, but Cr₂O₃ at 3.4 times.", "The conductivity would be 7% higher without four-phonon scattering, and unchanged in the relaxation-time approximation.", "Our own correction for the longest sound waves, which phono3py's mesh samples poorly, gives 15% of the conductivity.", "Tunnelling isn't calculated again for the mean values without four-phonon scattering, with one isotope of each element and in grains, but is held at 0.47 W/(m K).", "By the fitted force constants, the lowest optical mode at Γ is 71 cm⁻¹, with 60% of its kinetic energy on O (59% on O2), 20% on Ba and 18% on Nb; and the lowest mode of the waves that double the cell, at M, is 50 cm⁻¹, with 38% of its kinetic energy on Ba, 33% on O (25% on O2) and 16% on Nb.", "A separate calculation of its harmonic spectrum, by frozen waves, found no imaginary mode at its own wavevectors.", "The remaining notes are on the crystal's structure and ground state.", "The magnetic order is undecided, since most of the net moment is that of Fe spins, alone or in chains or layers, on which the other spins' couplings largely cancel, and no order was obtained that differs only in that these alternate.", "A non-collinear magnetic order, of which none was calculated, is likely to be lower."]}, "run_times": {"this_property": ["Drawing of randomly displaced supercells: 2 s on 4 vCPUs (Intel Xeon).", "r²SCAN+U single point, 66 runs (spin-polarised): from 15 s (92 atoms, 2 k-points) to 84 s (115 atoms, 2×2×2 k-mesh) on 16 vCPUs (AMD EPYC), summing to 35 min.", "PBEsol+U single point (23 atoms, 36 k-points, spin-polarised): 33 s on 4 vCPUs (AMD EPYC).", "PBEsol+U single point (23 atoms, 120 k-points, spin-polarised): 28 s on 16 vCPUs (AMD EPYC).", "PBEsol+U relaxation (23 atoms, 36 k-points, spin-polarised, 8 steps): 29 s on 16 vCPUs (AMD EPYC).", "PBEsol+U single point with band energies, 3 runs (23 atoms, 120 k-points, spin-polarised): from 26 s (bands at 15 k-points) to 56 s (bands at 80 k-points) on 16 vCPUs (AMD EPYC), summing to 2.0 min.", "PBEsol+U DFPT permittivity and Born charges with their ground state (23 atoms, 48 k-points, 360-point k-mesh for the field's response in a reduced basis, spin-polarised): 10 min on 32 vCPUs (AMD EPYC).", "phono3py and FourPhonon, phonon Boltzmann transport with three-phonon scattering and randomly sampled four-phonon processes, after a fit of force constants to given forces (23 atoms, 225 three-phonon q-points): 3.6 min on 16 vCPUs (AMD EPYC).", "Together these used 17 vCPU-hours."]}}